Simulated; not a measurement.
{"formula": "V2SnC", "space_group": "P6_3/mmc", "property": "magnetic ground state among collinear orders", "method": {"name": "r²SCAN", "program": "dft", "known_error": "On metals of V to Ni other than oxides and halides in our tests, it told rightly whether a magnet has a net moment or is an antiferromagnet in 82 of 96, made strong magnets' net moments 14% too large on average, and gave moments to 13 of 22 that have no magnetic order. Its competing phases and elements may have used any of our builds. Put on one zero, their energies agreed within 0.13 meV per atom in nine of ten, but about one magnetic run in fifty ended in another state."}, "notes": ["The moments are spins alone, and a site's is that within a sphere whose radius is about 0.4 of its atom's shortest bond.", "The values with spin–orbit coupling rest on a further run, with no atom moved and the spins started along c. All the others leave it out.", "r²SCAN puts grey tin, the reference for Sn, about 0.1 eV per atom too far below white tin, the metal (against the real difference in Mehl et al., arXiv:2010.07168). So a metal's formation energy can be about 0.1 eV too high for each Sn atom, as our fit to measured intermetallics also finds, with a wide scatter. That changes its energy above the hull only where elemental Sn is a competing phase.", "Plain r²SCAN's moments in the antiferromagnetic metals that we tested were about right where the measured ones are large, but 1 to 2 μB too high where those are about 2 μB or less. Plain r²SCAN also gives moments, small or large, to many metals that have no magnetic order."], "caution": "Some of these results are doubtful; see the notes after them.", "values": {"magnetic_order": "antiferromagnetic", "kind_of_order_is_decided_in_this_method": false, "net_moment_μB_per_formula_unit": 0.0, "site_moments_μB": {"V": [0.31, -0.31]}, "with_spin_orbit": {"sizes_of_spin_moments_μB": {"V": 0.2}}, "without_it_on_the_same_k_points": {"sizes_of_spin_moments_μB": {"V": 0.2}}, "list_of_orders": [{"order": "the ground state's order (spins opposed in all of the V–V pairs at 2.64 Å)", "energy_meV_per_magnetic_atom": -1.2}, {"order": "no moments", "energy_meV_per_magnetic_atom": 0}]}, "structure": {"cell": {"a": 3.12, "c": 12.835}, "sites": [["V", "4f", "1/3", "2/3", 0.5755], ["Sn", "2c", "1/3", "2/3", 0.25], ["C", "2a", 0, 0, 0]], "relaxed_in": "r²SCAN", "starting_structure": "a calculated one, made by putting other elements into a structure from the Materials Project or the Crystallography Open Database and relaxing it with the learned potential PET-OMat"}, "ground_state": {"method": "r²SCAN", "program": "dft", "energy_above_hull_meV_per_atom": 44}, "notes_on_the_results": {"notes": ["By their coarse meshes of k-points, the list's energies can be several meV off.", "The magnetic order is undecided, since the lowest states are too close to rank with confidence. The values are for one of them. Spins are opposed in all of the V–V pairs at 2.65 Å and in none at 3.12 Å. The spins form alternating (001) layers, 1.9 to 4.5 Å apart. DFT often gives a metal weak moments that the real one lacks, so this one's may not be real.", "This is the lowest state found from ten collinear starts. The list's distances and energies, per V, are from rougher runs with fewer k-points, on the structure relaxed from parallel spins. With the two compared states relaxed and with the full k-points, this state lies 0.7 meV per V below the state without moments."]}}